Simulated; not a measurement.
{"formula": "MnRh5Zn4", "space_group": "P4/mmm", "property": "Bader charges", "method": {"name": "r²SCAN, with Bader's analysis of the density", "program": "our DFT code", "known_error": "In our tests on over 100 crystals, our DFT code's and VASP's mean charges of an element differed by 0.01 e in the median, and by about 0.3 e at most, in perchlorates, where our DFT code's match a calculation with all the electrons."}, "notes": ["Sites are numbered by element in the order of the structure's list, and are given only where an element's atoms differ by 0.05 e or more.", "A Bader charge is not an oxidation state: in a salt it's usually smaller, and in an alloy it also counts how the atoms share the space.", "Our own script averages the atoms' charges, and gives any maximum of the density on a bond between two like atoms of a non-metal or metalloid to those atoms.", "Electrons between the atoms, as in an electride, count as an atom's unless the density has a maximum there.", "The remaining notes are on the crystal's structure and ground state.", "r²SCAN can give a metal moments that are too large, or that the real one lacks, and can choose the wrong order."], "values": {"mean_charges_e": {"Mn": 0.85, "Rh": -0.54, "Zn": 0.46}, "charges_of_unlike_sites_e": {"Rh1": -0.47, "Rh2": -0.63, "Rh3": -0.47}, "mean_basin_volumes_Å3": {"Mn": 10.1, "Rh": 16.4, "Zn": 10.5}}, "structure": {"cell": {"a": 2.992, "c": 14.961}, "sites": [["Mn", "1a", 0, 0, 0], ["Rh", "1d", 0.5, 0.5, 0.5], ["Rh", "2h", 0.5, 0.5, 0.1015], ["Rh", "2h", 0.5, 0.5, 0.3008], ["Zn", "2g", 0, 0, 0.2025], ["Zn", "2g", 0, 0, 0.4008]], "relaxed_in": "r²SCAN", "starting_structure": "a calculated one from the Alexandria database"}, "ground_state": {"method": "r²SCAN", "program": "our DFT code", "energy_above_hull_meV_per_atom": 6, "magnetic_order": "antiferromagnetic"}, "run_times": {"this_property": ["Our DFT code, r²SCAN single point with Bader charges (40 atoms, 180 k-points, spin-polarised): 2.1 min on 16 vCPUs (AMD EPYC)."]}}